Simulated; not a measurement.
{"material": "amorphous SiO₂/largely crystalline HfO₂ with an oxide layer of 50% Mo and 50% Yb", "family": "dipole layers between amorphous silica and largely crystalline hafnia", "design": {"dopant": "Yb", "codopant": "Mo", "share": 50}, "added_cations_1e14_per_cm2": {"Mo": 3.63, "Yb": 3.63}, "method": "Learned potentials made this structure. NEP89 quenched the two films, and PET-MAD relaxed them, and then, with every mass set to 25 u, melted the middle of the stack at 5000 K, held it at 3200 K for 4.5 ps, cooled it to 1400 K in 9 ps and then to 100 K, and relaxed it. r²SCAN in VASP at 420 eV (PAW, Γ point, dipole correction) then relaxed it for up to 12 steps, towards 0.12 eV/Å. Atoms tagged 0 stayed where the potentials put them, and those tagged 2 moved as one body. A threshold shift is the vacuum step of a blank, which is the same stack with a layer of HfO₂, less this stack's. The learned potential is poor for open 4f shells, so it melted Lu in place of Yb, and only the DFT relaxation tells the two apart. There Yb is trivalent, with its 4f electrons held in the core, so their levels are left out of the gap. Our DFT code has no PAW file of Eu, Gd or Yb with 4f in the core, so VASP calculated these cells. The undoped ones are our DFT code's.", "check_against_measurements": "This method missed its check: for six elements, differences between mean shifts were 0.32 V off, where 0.25 was allowed and predicting no change gives 0.44. That supports a large change's direction, and not its size. The other quantities are unchecked. No measured shift was compared for Mo. No measured shift was compared for Yb.", "limits": "There is no silicon channel, gate metal or fixed charge, and the layer was put at the interface by hand. The potentials have no explicit long-range electrostatics. PET-MAD's energies favour large dipoles more than r²SCAN's do, so it probably exaggerates differences between layers. The slab's free faces can set its gap. The melt's height is fixed by an assumed volume for each oxide, which the added thickness mostly repeats.", "note": "This is one small glass. Its step scatters from glass to glass by 0.6 to 1.2 V, depending on the layer, so only the mean of many is a prediction. A state's shares are of its weight inside VASP's PAW spheres, and another division would give other shares.", "zero_of_the_shifts": "The blank only adds HfO₂ to HfO₂, which should shift nothing, yet its vacuum step lies 0.26 ± 0.05 V from that of the stack with no layer, for an unknown cause. So the zero of these shifts is unsure by about that much, and those from the blank were mostly more negative than the measured ones. This layer's mean shift is negative from the blank and positive from the stack with no layer, so the calculation doesn't show which way it moves a threshold.", "threshold_shift_of_all_cells_V": {"mean": -0.118, "standard_error": 0.078, "cells": 128, "mean_from_the_stack_with_no_layer": 0.147}, "r2SCAN": {"vacuum_step_hafnia_less_silica_eV": 0.515, "slab_gap_eV": 2.816, "highest_filled_state_shares": {"O": 0.95, "Si": 0.0, "Hf": 0.05, "Yb": 0.0, "Mo": 0.0}, "lowest_empty_state_shares": {"O": 0.24, "Si": 0.0, "Hf": 0.06, "Yb": 0.03, "Mo": 0.67}, "threshold_shift_V": -1.81, "largest_force_left_eV_per_angstrom": 0.759, "dopants": {"Mo": {"effective_coordination_number": 4.1, "oxygen_bond_angstrom": 1.797, "share_of_its_oxygens_on_Si": 0.11, "share_of_its_oxygens_on_Hf": 0.44}, "Yb": {"effective_coordination_number": 5.19, "oxygen_bond_angstrom": 2.188, "share_of_its_oxygens_on_Si": 0.33, "share_of_its_oxygens_on_Hf": 0.39}}, "Si_O_Si_bridges": 42, "oxygens_on_one_Si": 11, "O_O_bonds": 0}, "structure_from_the_learned_potentials": {"cell_angstrom": [10.5, 10.5, 30.0], "elements": "O O Si O O O O Si O O O Si O O O Si O Si Si O O O O O O O Si O Si Si O O O Si O O Si O Si O Si O O O O Si O O Si O Si O O O O Si O O Si O O Si Si O O Si Si O Si Si O O O O Hf O O O O O O O O O Hf Hf O Hf Hf O O Hf O Hf O O O Hf O Hf Hf O O O O O O Hf Hf O O O Hf Hf O O Hf O Hf O O Hf O O O Hf O O O O Hf Hf O Hf O O O Hf O O O O Hf Hf O Yb O O O O O O O O Mo O O Yb Yb Yb Mo O Mo Mo O O O O O O", "tags": "10001001100001100100101100100110101011111001100111110011100001001111001122121112221222121112211211212121222122111212121122221221111222112111212111111111111111111111111111", "positions_angstrom": [[5.494, 7.227, 9.402], [10.329, 9.98, 5.471], [3.38, 1.358, 6.174], [6.757, 5.049, 8.368], [10.473, 0.343, 12.488], [6.169, 8.656, 5.67], [4.841, 9.188, 7.853], [2.314, 9.595, 10.759], [4.871, 2.006, 11.154], [3.032, 5.545, 5.246], [8.821, 7.913, 5.547], [7.364, 7.682, 6.214], [7.902, 3.769, 6.399], [7.783, 6.335, 10.284], [1.69, 2.558, 9.084], [0.332, 0.782, 6.289], [10.494, 8.426, 7.579], [3.231, 2.876, 8.661], [10.331, 9.633, 8.668], [9.469, 2.91, 8.395], [8.689, 4.889, 12.223], [4.723, 3.605, 8.995], [6.745, 3.882, 10.78], [3.636, 8.961, 10.049], [10.488, 4.592, 6.691], [1.016, 7.548, 5.28], [0.216, 3.247, 9.431], [3.54, 8.05, 5.908], [9.413, 3.357, 6.834], [3.33, 1.91, 11.708], [9.355, 8.745, 17.288], [0.295, 0.471, 7.893], [10.131, 3.035, 10.872], [10.304, 8.426, 5.949], [2.69, 3.36, 11.302], [1.853, 0.997, 5.853], [9.024, 0.917, 12.64], [6.114, 5.899, 12.373], [2.331, 4.598, 12.361], [4.956, 4.709, 18.788], [8.338, 9.976, 17.205], [9.912, 2.078, 5.967], [6.963, 6.157, 5.91], [6.743, 1.639, 9.317], [0.754, 4.784, 9.145], [3.625, 4.202, 6.012], [1.872, 6.428, 7.411], [2.512, 6.736, 14.705], [6.932, 6.632, 8.95], [0.94, 9.385, 9.848], [5.827, 2.784, 10.078], [2.97, 9.366, 15.254], [3.558, 1.579, 7.781], [3.666, 2.724, 5.322], [3.931, 1.907, 16.367], [5.073, 8.802, 9.385], [8.047, 0.778, 11.345], [4.324, 0.111, 5.707], [2.386, 6.914, 5.927], [5.187, 4.408, 6.379], [7.48, 7.823, 7.814], [7.275, 5.28, 11.49], [4.714, 9.126, 6.252], [2.556, 3.998, 7.235], [2.614, 0.726, 10.859], [9.806, 3.73, 12.329], [7.508, 0.27, 9.918], [9.158, 2.481, 13.155], [6.7, 4.818, 6.756], [1.29, 4.928, 7.647], [5.755, 8.65, 13.645], [6.298, 9.674, 10.018], [6.409, 5.673, 24.69], [1.159, 8.427, 22.929], [2.83, 2.912, 15.04], [1.151, 5.7, 22.738], [0.803, 2.201, 20.425], [2.81, 5.999, 11.814], [3.842, 1.239, 18.998], [4.663, 8.429, 22.918], [4.662, 0.454, 22.733], [6.41, 0.423, 24.685], [4.764, 9.184, 19.121], [2.907, 5.675, 24.684], [9.912, 9.547, 23.227], [8.158, 1.71, 24.322], [3.036, 4.256, 21.105], [8.158, 6.959, 24.32], [1.202, 4.087, 20.327], [2.251, 3.606, 18.533], [7.849, 4.748, 18.86], [4.659, 1.712, 24.316], [4.658, 3.178, 22.927], [4.763, 0.292, 20.522], [0.746, 5.652, 18.944], [9.909, 8.112, 24.754], [1.038, 8.539, 19.725], [7.954, 0.68, 20.566], [6.407, 8.114, 24.742], [4.728, 5.417, 20.654], [4.659, 6.964, 24.311], [7.033, 9.529, 16.248], [6.407, 2.864, 24.751], [6.534, 9.632, 21.014], [1.155, 3.175, 22.927], [9.906, 5.67, 24.69], [8.165, 8.424, 22.929], [1.048, 0.258, 20.342], [9.904, 4.294, 23.22], [9.906, 2.862, 24.747], [6.489, 4.416, 21.171], [9.807, 4.569, 21.07], [8.074, 5.607, 20.678], [2.906, 4.295, 23.22], [8.678, 2.134, 19.201], [2.912, 8.114, 24.741], [3.002, 8.117, 19.206], [9.912, 0.422, 24.699], [1.926, 5.19, 17.255], [8.93, 0.84, 16.682], [2.907, 2.863, 24.747], [2.912, 9.547, 23.216], [8.165, 0.448, 22.742], [4.66, 5.699, 22.734], [8.642, 7.299, 19.573], [1.157, 1.711, 24.319], [2.914, 0.423, 24.684], [6.095, 7.163, 17.783], [0.474, 8.751, 14.655], [1.138, 0.64, 18.317], [4.259, 2.962, 18.062], [6.409, 4.296, 23.221], [8.156, 3.171, 22.927], [1.156, 6.961, 24.318], [1.263, 3.759, 15.963], [3.44, 6.902, 20.574], [8.156, 5.698, 22.738], [10.376, 7.544, 18.491], [6.223, 1.637, 20.563], [2.887, 9.935, 20.947], [1.155, 0.452, 22.738], [1.553, 1.2, 15.521], [6.416, 9.547, 23.216], [6.688, 8.266, 19.335], [6.283, 2.406, 17.704], [1.618, 10.399, 13.645], [6.304, 6.85, 20.621], [5.546, 0.753, 14.451], [8.795, 10.038, 9.166], [3.761, 4.403, 16.466], [9.036, 3.475, 16.756], [1.968, 8.724, 17.426], [8.158, 0.004, 13.732], [0.664, 6.747, 16.67], [1.733, 8.013, 15.598], [3.382, 6.614, 17.735], [3.295, 4.342, 13.671], [4.327, 6.652, 13.164], [2.818, 0.201, 17.046], [0.166, 1.971, 16.931], [5.226, 5.843, 16.85], [2.321, 9.017, 12.238], [7.845, 3.208, 17.999], [6.583, 9.936, 14.478], [3.023, 1.649, 13.282], [9.749, 10.174, 20.97], [7.695, 10.062, 18.755], [5.036, 6.541, 15.275], [6.514, 4.726, 16.595], [0.748, 4.321, 12.807]]}, "structure_after_r2SCAN": {"cell_angstrom": [10.5, 10.5, 30.0], "elements": "O O Si O O O O Si O O O Si O O O Si O Si Si O O O O O O O Si O Si Si O O O Si O O Si O Si O Si O O O O Si O O Si O Si O O O O Si O O Si O O Si Si O O Si Si O Si Si O O O O Hf O O O O O O O O O Hf Hf O Hf Hf O O Hf O Hf O O O Hf O Hf Hf O O O O O O Hf Hf O O O Hf Hf O O Hf O Hf O O Hf O O O Hf O O O O Hf Hf O Hf O O O Hf O O O O Hf Hf O Yb O O O O O O O O Mo O O Yb Yb Yb Mo O Mo Mo O O O O O O", "tags": "10001001100001100100101100100110101011111001100111110011100001001111001122121112221222121112211211212121222122111212121122221221111222112111212111111111111111111111111111", "positions_angstrom": [[5.458, 7.207, 9.368], [10.329, 9.98, 5.471], [3.38, 1.358, 6.174], [6.757, 5.049, 8.368], [10.397, 0.257, 12.66], [6.169, 8.656, 5.67], [4.841, 9.188, 7.853], [2.283, 9.589, 10.779], [4.817, 2.015, 11.203], [3.032, 5.545, 5.246], [8.821, 7.913, 5.547], [7.364, 7.682, 6.214], [7.902, 3.769, 6.399], [7.743, 6.332, 10.308], [1.699, 2.585, 9.107], [0.332, 0.782, 6.289], [10.494, 8.426, 7.579], [3.24, 2.86, 8.681], [10.331, 9.633, 8.668], [9.469, 2.91, 8.395], [8.684, 4.862, 12.22], [4.723, 3.605, 8.995], [6.731, 3.867, 10.786], [3.615, 8.965, 10.061], [10.488, 4.592, 6.691], [1.016, 7.548, 5.28], [0.209, 3.253, 9.454], [3.54, 8.05, 5.908], [9.413, 3.357, 6.834], [3.273, 1.838, 11.798], [9.33, 8.34, 17.41], [0.295, 0.471, 7.893], [10.141, 3.033, 10.895], [10.304, 8.426, 5.949], [2.616, 3.286, 11.421], [1.853, 0.997, 5.853], [8.952, 0.865, 12.698], [6.117, 5.848, 12.417], [2.304, 4.507, 12.516], [4.992, 4.427, 18.893], [8.412, 9.642, 17.263], [9.912, 2.078, 5.967], [6.963, 6.157, 5.91], [6.697, 1.61, 9.353], [0.735, 4.794, 9.14], [3.625, 4.202, 6.012], [1.872, 6.428, 7.411], [2.553, 6.562, 14.785], [6.919, 6.633, 8.961], [0.925, 9.38, 9.842], [5.793, 2.762, 10.126], [2.95, 9.183, 15.309], [3.558, 1.579, 7.781], [3.666, 2.724, 5.322], [3.894, 1.702, 16.497], [5.045, 8.786, 9.393], [8.064, 0.73, 11.338], [4.324, 0.111, 5.707], [2.386, 6.914, 5.927], [5.187, 4.408, 6.379], [7.48, 7.823, 7.814], [7.27, 5.257, 11.51], [4.714, 9.126, 6.252], [2.556, 3.998, 7.235], [2.602, 0.716, 10.832], [9.777, 3.687, 12.369], [7.496, 0.244, 9.925], [9.075, 2.443, 13.148], [6.7, 4.818, 6.756], [1.29, 4.928, 7.647], [5.707, 8.51, 13.707], [6.295, 9.635, 10.011], [6.453, 5.404, 24.758], [1.203, 8.158, 22.997], [2.799, 2.703, 15.187], [1.194, 5.43, 22.806], [0.842, 1.932, 20.515], [2.83, 5.9, 11.987], [3.872, 0.964, 19.11], [4.707, 8.16, 22.985], [4.705, 0.184, 22.8], [6.453, 0.154, 24.753], [4.838, 8.901, 19.245], [2.95, 5.405, 24.752], [9.955, 9.278, 23.295], [8.201, 1.441, 24.39], [3.08, 3.985, 21.192], [8.202, 6.69, 24.387], [1.233, 3.817, 20.455], [2.271, 3.355, 18.658], [7.996, 4.53, 18.919], [4.703, 1.442, 24.384], [4.701, 2.908, 22.995], [4.815, 0.016, 20.603], [0.777, 5.39, 19.082], [9.952, 7.842, 24.822], [1.06, 8.286, 19.79], [8.009, 0.417, 20.61], [6.45, 7.845, 24.809], [4.758, 5.148, 20.748], [4.702, 6.694, 24.379], [7.114, 9.262, 16.261], [6.45, 2.595, 24.819], [6.607, 9.368, 21.085], [1.198, 2.905, 22.994], [9.95, 5.4, 24.758], [8.209, 8.155, 22.997], [1.089, -0.006, 20.44], [9.948, 4.024, 23.287], [9.949, 2.593, 24.815], [6.524, 4.142, 21.245], [9.835, 4.283, 21.163], [8.099, 5.306, 20.77], [2.949, 4.026, 23.287], [8.689, 1.87, 19.183], [2.956, 7.844, 24.808], [3.053, 7.896, 19.341], [9.956, 0.152, 24.766], [1.973, 4.951, 17.409], [9.132, 0.42, 16.7], [2.95, 2.594, 24.814], [2.956, 9.277, 23.283], [8.208, 0.179, 22.809], [4.704, 5.43, 22.802], [8.69, 7.043, 19.77], [1.201, 1.441, 24.386], [2.957, 0.153, 24.751], [6.15, 6.906, 17.884], [0.453, 8.552, 14.821], [1.172, 0.368, 18.421], [4.263, 2.693, 18.19], [6.453, 4.026, 23.289], [8.199, 2.901, 22.995], [1.2, 6.692, 24.386], [1.255, 3.564, 16.129], [3.469, 6.621, 20.641], [8.2, 5.429, 22.805], [10.377, 7.222, 18.664], [6.278, 1.346, 20.632], [2.933, 9.638, 21.008], [1.198, 0.183, 22.805], [1.54, 1.031, 15.645], [6.459, 9.277, 23.284], [6.758, 7.996, 19.459], [6.253, 2.11, 17.833], [1.538, 10.228, 13.809], [6.325, 6.559, 20.686], [5.442, 0.543, 14.704], [8.784, 10.04, 9.138], [3.77, 4.164, 16.591], [8.924, 3.111, 16.732], [2.143, 8.483, 17.514], [7.99, 0.006, 13.744], [0.751, 6.528, 16.82], [1.754, 7.797, 15.719], [3.465, 6.351, 17.863], [3.237, 4.16, 13.803], [4.377, 6.567, 13.315], [2.823, -0.02, 17.139], [0.158, 1.76, 17.133], [5.249, 5.591, 16.995], [2.24, 9.021, 12.251], [7.792, 2.996, 18.043], [6.539, 9.784, 14.579], [2.971, 1.488, 13.349], [9.786, 9.933, 21.025], [7.748, 9.79, 18.798], [5.11, 6.247, 15.378], [6.525, 4.424, 16.765], [0.7, 4.261, 12.905]]}, "run_times": ["melt and quench of 2 cells with the learned potential PET-MAD, 64 runs (170 atoms): 2,215 to 4,688 s each on 4 vCPUs (AMD EPYC, Intel Xeon).", "r²SCAN relaxation in VASP, 128 runs (170 atoms): 1,305 to 7,396 s each on 16 vCPUs (AMD EPYC, Intel Xeon).", "HSE06 single point in VASP, 4 runs (170 atoms): 1,923 to 3,424 s each on 16 vCPUs (AMD EPYC, Intel Xeon)."]}